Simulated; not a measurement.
{"formula": "Ti3ZnN", "space_group": "Pm-3m", "property": "orbital make-up of the electronic states", "method": {"name": "r²SCAN, with Löwdin's projections of the states", "program": "our DFT code", "known_error": "In our tests on 61 crystals, our DFT code and VASP agreed within 0.05 eV on a centre and 1 point on a share nine times in ten, but another choice of orbitals often changes a share by 10 to 60% of itself, and typically moves a centre by 0.1 eV, or by 0.3 for an early metal's d and 0.7 for a metal's p."}, "notes": ["Our DFT code projects the states on free atoms' orbitals, made orthogonal by Löwdin's method, and our own script averages over energy, so counts and shares are approximate.", "A shell's centre is the mean energy of the middle 80% of its filled states, over all its element's atoms, and its marks are the means around their 10% and 90% points. Its count includes its share of the bonds, so a formally empty shell has one too.", "What a shell has below the lowest energy that is counted, as in the 2s bands of N, O and F, is left out, so its count can be short.", "In our tests against measurement (in arXiv:1505.05245 and arXiv:2007.11150), r²SCAN put the d states of Zn and Cd 1.6 to 3.2 eV too high.", "Energies are from the Fermi level, and states are counted down to −12 eV, or −17 for Zn 3d. A shell may have gaps between its marks, so its centre is a mean and needn't be a level. Weight in a distant band can pull a mark far out, and the centre too.", "Densities of states are of both spins, and are converged to about 5%, except beside narrow peaks and in dips. Those at the Fermi level are averaged over about 0.1 eV, so beside a steep edge they take in its tail.", "The rest of the states lies in shells that aren't named, such as most elements' outer s, or in no orbital, as between the atoms. Most metals' empty p shells aren't projected on, so their neighbours' counts and shares take in part of that weight."], "values": {"filled_shells": {"Ti 3d": {"electrons_per_atom": 2.9, "centre_eV": -2.04, "lower_mark_eV": -5.8, "upper_mark_eV": -0.3}, "Zn 3d": {"electrons_per_atom": 9.9, "centre_eV": -7.21, "lower_mark_eV": -7.3, "upper_mark_eV": -7.0}, "N 2p": {"electrons_per_atom": 4.2, "centre_eV": -5.64, "lower_mark_eV": -6.9, "upper_mark_eV": -4.5}}, "states_at_the_fermi_level_per_eV_per_atom": 0.61, "mean_states_per_eV_per_atom_in_ranges_from_the_fermi_level": {"−1.5 to 0 eV": 0.67, "−0.3 to 0 eV": 0.64, "0 to 0.3 eV": 0.61, "0 to 1.5 eV": 0.96}, "shares_at_the_fermi_level_percent": {"Ti 3d": 95, "N 2p": 1, "Zn 3d": 1, "the rest": 3}, "states_at_the_fermi_level_per_eV_per_atom_of_its_element": {"Ti 3d": 0.97, "Zn 3d": 0.016, "N 2p": 0.026}}, "structure": {"cell": {"a": 4.086}, "sites": [["Ti", "3c", 0, 0.5, 0.5], ["Zn", "1a", 0, 0, 0], ["N", "1b", 0.5, 0.5, 0.5]], "relaxed_in": "r²SCAN", "starting_structure": "a calculated one from the Alexandria database"}, "ground_state": {"method": "r²SCAN", "program": "our DFT code", "energy_above_hull_meV_per_atom": 23, "magnetic_order": "none"}, "notes_on_the_results": {"notes": ["Within 1.5 eV of the Fermi level the density of states, per eV and atom and averaged over about 0.1 eV, is highest (1.92) at −1.40 eV. It stays above half of that from −1.58 to −1.27 eV, which reaches beyond those 1.5 eV. Within 1.5 eV of the Fermi level it is lowest (0.35) at −0.95 eV.", "The remaining notes are on the crystal's structure and ground state.", "The crystal lies 23 meV per atom above another structure of this formula, one from the Materials Project in space group Cmcm."]}, "run_times": {"this_property": ["Our DFT code, r²SCAN single point with density of states (5 atoms, 9×9×9 k-mesh, 16×16×16 k-mesh for the density of states): 10 s on 4 vCPUs (AMD EPYC)."]}}